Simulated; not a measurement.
{"formula": "Mg3(BO3)(OH)3", "space_group": "P6_3/m", "property": "relaxed structure and formation energy", "method": {"name": "r²SCAN", "program": "dft", "known_error": "On oxides and halides in our tests, it missed measured formation enthalpies by 0.07 eV per atom and volumes by 1% on average. Its competing phases and elements may have used any of our builds. Put on one zero, their energies agreed within 0.13 meV per atom in nine of ten, but about one magnetic run in fifty ended in another state."}, "notes": ["A learned potential took the relaxation's first steps, and DFT finished it. No distortion of lower symmetry was looked for, except any that an order of spins or orbitals brings, so the crystal may be unstable against one.", "The hull is built from a list of measured and predicted phases of these elements, in the same method. Most of those were relaxed by a learned potential and then loosely by DFT, which in a few left the potential's cell as it was.", "The formation energy leaves out zero-point energy, which matters with so much hydrogen.", "A label such as O1 counts that element's sites, in the structure's order.", "The formation energy is relative to hcp Mg, H₂ molecules, α-rhombohedral B and O₂ molecules.", "Our list of phases has no other structure of this formula, so none was compared.", "The gap in r²SCAN is typically 20 to 30% too narrow, by our tests."], "values": {"formation_energy_eV_per_atom": -2.289, "energy_above_hull_meV_per_atom": 11, "cohesive_energy_eV_per_atom": 5.01, "band_gap_eV": 4.1, "gap_is_direct": true, "least_direct_gap_eV": 4.1, "density_g_per_cm3": 2.74, "volume_Å3_per_atom": 8.52, "magnetic_order": "none", "dimensions_of_bonding": 3, "is_polar": false, "nearest_neighbours_Å": {"H–O": 0.96, "B–O": 1.39, "Mg–O": 2.05}, "neighbours": {"Mg": "6 O at 2.05 to 2.13 Å [MgO₆ octahedron, angles 83 to 98°]", "H": "1 O at 0.96 Å, facing 2 O at 2.29 Å (O–H···O 115°)", "B": "3 O at 1.39 Å", "O1": "1 B at 1.39 Å and 3 Mg (1 at 2.09 and 2 at 2.13 Å)", "O2": "1 H at 0.96 Å and 3 Mg (1 at 2.05 and 2 at 2.08 Å)"}, "shortest_distances_of_other_pairs_Å": {"Mg–Mg": 3.02}, "lowest_mixture_of_other_formulas": [{"formula": "Mg(OH)2", "space_group": "P-3m1", "share_of_atoms": 0.577, "formation_energy_eV_per_atom": -1.871, "structure_is_from": "the Materials Project"}, {"formula": "Mg3(BO3)2", "space_group": "Pnnm", "share_of_atoms": 0.423, "formation_energy_eV_per_atom": -2.884, "structure_is_from": "the Materials Project"}], "energy_above_that_mixture_meV_per_atom": 11}, "measured": ["Measured: volume 8.27 Å³/atom (diffraction)."], "structure": {"cell": {"a": 9.013, "c": 3.15}, "sites": [["Mg", "6h", 0.3767, 0.0336, 0.25], ["H", "6h", 0.1712, 0.1667, 0.25], ["B", "2c", "1/3", "2/3", 0.25], ["O", "6h", 0.1572, 0.6013, 0.25], ["O", "6h", 0.292, 0.2064, 0.25]], "relaxed_in": "r²SCAN", "before_relaxation": {"source": "a calculated one from the Materials Project", "space_group": "P6_3/m", "cell": {"a": 9.116, "c": 3.206}, "sites": [["Mg", "6h", 0.376, 0.0327, 0.25], ["H", "6h", 0.1711, 0.1663, 0.25], ["B", "2c", "1/3", "2/3", 0.25], ["O", "6h", 0.1577, 0.6016, 0.25], ["O", "6h", 0.2921, 0.206, 0.25]]}}, "notes_on_the_results": {"notes": ["Through its 6 O, Mg shares edges with 4 Mg, and corners with 4 Mg (Mg–O–Mg 122°) and 3 B. Through its 3 O, B shares corners with 9 Mg.", "The relaxed crystal is itself among the listed phases, one from the Materials Project, and the Materials Project or the COD lists a sample in its space group.", "No moments survive from a start with parallel spins.", "The band gap is direct, at Γ. The valence bands are as high at a point near k = (0.13, 0.2, 0.23), to within 0.01 eV. Here k is in the reciprocal axes of the conventional cell."]}, "run_times": {"relaxation_and_ground_state": ["The learned potential PET-MAD, first guess at the structure, which DFT may not use (26 atoms): 10 s on 4 vCPUs (Intel Xeon).", "r²SCAN single point, 2 runs (26 atoms): 13 s (192 k-points) and 20 s (63 k-points, spin-polarised) on 4 vCPUs.", "r²SCAN relaxation (26 atoms, 63 k-points, 5 steps): 7 s on 16 vCPUs (AMD EPYC).", "r²SCAN single point with band energies (26 atoms, 63 k-points, bands at 68 k-points): 8 s on 16 vCPUs (AMD EPYC).", "r²SCAN single point with band energies (26 atoms, 63 k-points, bands at 24 k-points): 13 s on 4 vCPUs (AMD EPYC).", "Together these used 7.7 vCPU-minutes."]}}